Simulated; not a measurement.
{"formula": "RbCa2ReN4", "space_group": "Pmn2_1", "property": "Bader charges", "method": {"name": "r²SCAN, with Bader's analysis of the density", "program": "our DFT code", "known_error": "In our tests on over 100 crystals, our DFT code's and VASP's mean charges of an element differed by 0.01 e in the median, and by about 0.3 e at most, in perchlorates, where our DFT code's match a calculation with all the electrons."}, "notes": ["A Bader charge is not an oxidation state: in a salt it's usually smaller, and in an alloy it also counts how the atoms share the space.", "Our own script averages the atoms' charges, and gives any maximum of the density on a bond between two like atoms of a non-metal or metalloid to those atoms.", "The values leave out spin–orbit coupling.", "The remaining notes are on the crystal's structure and ground state.", "The gap in r²SCAN is typically 20 to 30% too narrow, by our tests."], "values": {"mean_charges_e": {"Rb": 0.77, "Ca": 1.52, "Re": 2.26, "N": -1.52}, "mean_basin_volumes_Å3": {"Rb": 24.9, "Ca": 14.0, "Re": 13.6, "N": 19.5}}, "structure": {"cell": {"a": 8.399, "b": 5.857, "c": 5.873}, "sites": [["Rb", "2a", 0, 0.2059, 0], ["Ca", "4b", 0.247, 0.3044, 0.4943], ["Re", "2a", 0, 0.7949, 0.4787], ["N", "2a", 0, 0.1038, 0.5067], ["N", "2a", 0, 0.7289, 0.1764], ["N", "4b", 0.1784, 0.6761, 0.609]], "relaxed_in": "r²SCAN", "starting_structure": "a calculated one from the Alexandria database"}, "ground_state": {"method": "r²SCAN", "program": "our DFT code", "energy_above_hull_meV_per_atom": 0, "magnetic_order": "none"}, "run_times": {"this_property": ["Our DFT code, r²SCAN single point with Bader charges (16 atoms, 150 k-points): 57 s on 4 vCPUs (Intel Xeon)."]}}